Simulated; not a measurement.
{"formula": "K4BaV2S8", "space_group": "Ibam", "property": "refractive index and optical absorption", "method": {"name": "r²SCAN+rVV10 by independent particles, moved to HSE06's gap, without excitons, local fields, phonons or spin–orbit coupling", "program": "dft", "known_error": "In our tests on 54 crystals with direct gaps over 1.2 eV, it missed the refractive index measured below the gap by 3% on average, while Abbe numbers were about a quarter too high, and absorption near the edge was often only half the measured."}, "notes": ["The onsets share the error of HSE06's gap. We have no test on such crystals, and in our tests on other compounds of early transition metals HSE06 was usually wider than the measured gap, mostly an edge of absorption, by 0.4 to 1.0 eV.", "The remaining notes are on the crystal's structure and ground state.", "The gap in r²SCAN+rVV10 is typically 20 to 30% too narrow, by our tests."], "structure": {"cell": {"a": 8.92, "b": 18.244, "c": 9.875}, "sites": [["K", "8g", 0, 0.2497, 0.25], ["K", "8j", 0.1261, 0.4245, 0], ["Ba", "4a", 0, 0, 0.25], ["V", "8j", 0.21, 0.135, 0], ["S", "8j", 0.025, 0.8919, 0], ["S", "8j", 0.2329, 0.2512, 0], ["S", "16k", 0.1899, 0.4113, 0.3224]], "relaxed_in": "r²SCAN+rVV10", "starting_structure": "a measured one from the Crystallography Open Database"}, "values": {"refractive_index_at_long_wavelengths": 2.27, "electronic_permittivity": 5.15, "refractive_index_at_589_nm": 2.52, "refractive_index_at_589_nm_by_polarisation": {"along a": 2.48, "along b": 2.56, "along c": 2.51}, "birefringence_at_long_wavelengths": 0.07, "birefringence_at_589_nm": 0.082, "abbe_number": null, "onset_of_direct_absorption_at_1_per_μm_eV": 2.58, "onset_above_band_gap_eV": 0.07, "onset_of_direct_absorption_at_10_per_μm_eV": 2.77, "direct_absorption_at_589_nm_per_μm": 0, "efficiency_of_an_ideal_solar_cell_0.5_μm_thick_by_direct_absorption_percent": 10.8}, "ground_state": {"method": "r²SCAN+rVV10", "program": "dft", "energy_above_hull_meV_per_atom": 0, "magnetic_order": "none"}, "notes_on_the_results": {"notes": ["Every transition is moved up by 0.73 eV, which makes the least direct gap 2.53 eV, as in HSE06. The band gap in HSE06 is 2.50 eV, and without phonons nothing is absorbed between the two.", "The transition across r²SCAN+rVV10's least direct gap, at Γ, is forbidden or nearly so: its Kane energy 2|p|²/m is under 0.01 eV. The first transition at that point whose mean Kane energy is 1 eV or more lies 0.93 eV higher.", "Some polarisation reaches 1 per μm at 2.56 eV, and at 2.68 eV all of them do, a spread of 0.12 eV. By axis, it is first reached at 2.57 eV along a, 2.68 eV along b and 2.56 eV along c.", "Up to 10 eV, the mean ε₂, smoothed, has 5 peaks, of which the lowest in energy and the most prominent are 5.7 at 3.1 eV, 6.1 at 4.1 eV, 4.4 at 5.8 eV and 3.9 at 9.0 eV.", "The mean index rises by 0.3963 from 656 to 486 nm, for an Abbe number of 3.8, which doesn't count, since the crystal absorbs at or near those wavelengths.", "Sunlight (AM1.5G) offers 6.2 mA/cm² above the band gap of 2.50 eV, of which a film 500 nm thick on a mirror, with no reflection at its front, absorbs 5.3. With only the radiative loss of a perfect absorber with that gap, a film's efficiency would be 10.8%."]}, "run_times": {"this_property": ["HSE06 single point with band energies (30 atoms, 16 k-points, bands at 5 k-points): 52 s on 32 vCPUs (AMD EPYC).", "r²SCAN+rVV10 single point with independent-particle optics, 2 runs (30 atoms, 32 k-points): 37 s (1 k-point for the optics, 84 empty bands) and 16 min (174 empty bands) on 16 vCPUs (AMD EPYC).", "Together these used 5.0 vCPU-hours."]}}